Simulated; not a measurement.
{"material": "amorphous SiO₂/largely crystalline HfO₂ with an oxide layer of 50% Sr and 50% Ta", "family": "dipole layers between amorphous silica and largely crystalline hafnia", "design": {"dopant": "Ta", "codopant": "Sr", "share": 50}, "added_cations_1e14_per_cm2": {"Sr": 3.63, "Ta": 3.63}, "method": "Learned potentials made this structure. NEP89 quenched the two films, and PET-MAD relaxed them, and then, with every mass set to 25 u, melted the middle of the stack at 5000 K, held it at 3200 K for 4.5 ps, cooled it to 1400 K in 9 ps and then to 100 K, and relaxed it. r²SCAN at 500 eV (PAW, Γ point, dipole correction) then relaxed it for up to 12 steps, towards 0.12 eV/Å. Atoms tagged 0 stayed where the potentials put them, and those tagged 2 moved as one body. The undoped stacks' and crystalline oxides' values were calculated beforehand in the DFT code, with the same PAW files. A threshold shift is the vacuum step of a blank, which is the same stack with a layer of HfO₂, less this stack's.", "check_against_measurements": "This method missed its check: for six elements, differences between mean shifts were 0.32 V off, where 0.25 was allowed and predicting no change gives 0.44. That supports a large change's direction, and not its size. The other quantities are unchecked. Measured with Sr alone, in other stacks: the most negative of five caps of unknown dose (Kirsch et al., Applied Physics Letters, 2008), whose shifts were 0.25 to 0.6 V in size (Sivasubramani et al., VLSI Symposium 2007).", "limits": "There is no silicon channel, gate metal or fixed charge, and the layer was put at the interface by hand. The potentials have no explicit long-range electrostatics. PET-MAD's energies favour large dipoles more than r²SCAN's do, so it probably exaggerates differences between layers. The slab's free faces can set its gap. The melt's height is fixed by an assumed volume for each oxide, which the added thickness mostly repeats.", "note": "This is one small glass. Its step scatters from glass to glass by 0.6 to 1.2 V, depending on the layer, so only the mean of many is a prediction. A state's shares are as the DFT code divides it among the atoms, and another division would give other shares.", "zero_of_the_shifts": "The blank only adds HfO₂ to HfO₂, which should shift nothing, yet its vacuum step lies 0.26 ± 0.05 V from that of the stack with no layer, for an unknown cause. So the zero of these shifts is unsure by about that much, and those from the blank were mostly more negative than the measured ones.", "threshold_shift_of_all_cells_V": {"mean": -0.627, "standard_error": 0.074, "cells": 128, "mean_from_the_stack_with_no_layer": -0.362}, "r2SCAN": {"vacuum_step_hafnia_less_silica_eV": -0.629, "slab_gap_eV": 3.93, "highest_filled_state_shares": {"O": 0.95, "Si": 0.0, "Hf": 0.05, "Sr": 0.0, "Ta": 0.0}, "lowest_empty_state_shares": {"O": 0.43, "Si": 0.11, "Hf": 0.03, "Sr": 0.02, "Ta": 0.41}, "threshold_shift_V": -0.661, "largest_force_left_eV_per_angstrom": 0.081, "dopants": {"Sr": {"effective_coordination_number": 5.73, "oxygen_bond_angstrom": 2.561, "share_of_its_oxygens_on_Si": 0.24, "share_of_its_oxygens_on_Hf": 0.67}, "Ta": {"effective_coordination_number": 4.56, "oxygen_bond_angstrom": 1.913, "share_of_its_oxygens_on_Si": 0.17, "share_of_its_oxygens_on_Hf": 0.56}}, "Si_O_Si_bridges": 44, "oxygens_on_one_Si": 7, "O_O_bonds": 0}, "structure_from_the_learned_potentials": {"cell_angstrom": [10.5, 10.5, 30.0], "elements": "O Si O Si O O O Si Si Si Si O O O O O O O Si O O O O O O O O Si Si O O O Si Si Si Si O O O O O Si O Si Si O O Si O O O Si Si Si O O Si O O O O O O O O O O Si Si O O Si O O O Hf Hf O O O O Hf Hf O O Hf O O O Hf Hf O Hf O O O O O O Hf Hf Hf O Hf Hf O O O O O O O O O Hf Hf Hf O O O O Hf Hf O O O Hf O O Hf O Hf Hf O Hf O O O O Hf O O O O O Sr O O O Ta Ta Ta O O Sr O Sr O O O Sr O O Ta O O", "tags": "0001110010001000011100110010001011000011000011100001111111001111101111101221112211222212211111211122221112111111111222212222221111212121221222221111111111111111111111", "positions_angstrom": [[5.39, 8.342, 6.131], [2.246, 3.444, 6.214], [2.34, 6.485, 8.198], [2.219, 8.487, 11.998], [9.798, 5.23, 13.274], [5.951, 9.964, 12.765], [1.194, 2.421, 5.497], [0.856, 8.887, 6.713], [7.355, 3.942, 10.332], [4.861, 2.137, 6.829], [2.404, 6.354, 6.569], [0.125, 1.775, 7.822], [10.111, 9.675, 10.326], [1.341, 10.381, 6.275], [5.27, 7.155, 8.446], [6.27, 3.005, 6.841], [5.158, 4.375, 8.689], [3.611, 3.33, 10.728], [0.588, 0.367, 10.88], [5.969, 7.288, 12.737], [3.773, 2.955, 5.922], [7.704, 4.504, 8.725], [7.796, 1.478, 13.028], [3.572, 2.787, 13.41], [3.962, 6.274, 6.201], [1.108, 8.76, 8.31], [2.401, 7.966, 10.477], [6.443, 4.4, 7.694], [5.823, 9.786, 6.744], [7.312, 9.922, 6.155], [7.916, 0.395, 10.722], [1.628, 7.661, 5.974], [6.214, 5.65, 12.744], [4.341, 2.32, 14.814], [0.986, 2.712, 8.802], [5.941, 8.342, 9.302], [6.418, 5.698, 6.702], [5.719, 9.681, 8.373], [1.654, 10.07, 11.854], [1.277, 7.507, 12.836], [4.353, 1.982, 8.38], [0.433, 1.247, 6.318], [5.031, 0.62, 6.271], [8.786, 10.09, 6.708], [8.565, 1.568, 11.633], [5.129, 8.575, 10.648], [3.656, 8.658, 12.727], [1.553, 7.498, 9.212], [9.752, 8.802, 6.445], [9.444, 0.815, 5.856], [1.853, 4.984, 5.879], [3.508, 3.973, 12.263], [10.359, 5.348, 8.741], [5.212, 8.623, 12.249], [8.556, 3.023, 10.931], [10.152, 1.208, 11.956], [6.71, 0.51, 13.744], [2.117, 4.76, 12.458], [0.121, 3.906, 9.449], [8.699, 10.322, 8.323], [7.568, 8.412, 9.72], [7.048, 5.157, 11.384], [4.634, 3.466, 15.922], [10.032, 5.578, 7.282], [1.295, 1.54, 9.979], [2.088, 3.343, 7.813], [0.294, 6.551, 9.738], [8.546, 9.736, 9.782], [4.718, 3.072, 9.555], [6.143, 2.825, 10.322], [5.704, 1.569, 14.392], [5.295, 6.881, 6.844], [5.936, 7.47, 20.671], [7.755, 0.569, 24.499], [7.426, 9.319, 22.686], [2.455, 1.954, 20.058], [3.976, 10.484, 17.066], [0.872, 7.944, 20.787], [10.195, 0.574, 24.448], [4.898, 9.325, 22.49], [8.751, 0.505, 20.412], [4.48, 5.608, 20.432], [1.064, 4.068, 22.974], [2.504, 4.067, 24.501], [4.945, 7.573, 24.448], [8.9, 5.819, 24.074], [5.177, 9.175, 15.932], [7.754, 4.068, 24.503], [2.177, 2.318, 22.687], [9.976, 2.304, 20.36], [7.073, 7.263, 18.956], [0.266, 9.626, 15.649], [4.43, 3.527, 18.01], [8.994, 4.042, 20.667], [2.504, 0.568, 24.501], [3.176, 10.384, 20.276], [6.745, 9.283, 18.827], [1.337, 4.362, 15.067], [7.427, 2.32, 22.687], [3.649, 5.818, 24.076], [3.65, 9.317, 24.074], [6.314, 4.07, 22.976], [1.124, 3.547, 20.704], [7.498, 4.06, 19.416], [0.054, 0.353, 17.307], [2.176, 9.319, 22.686], [3.359, 1.157, 15.417], [6.065, 0.492, 20.696], [0.887, 1.978, 18.587], [10.2, 4.569, 17.393], [0.254, 9.599, 18.891], [6.216, 4.484, 20.868], [3.592, 1.67, 18.276], [5.295, 5.521, 18.497], [7.221, 0.918, 19.008], [1.063, 0.569, 22.975], [8.9, 2.319, 24.076], [10.195, 4.074, 24.445], [10.149, 2.326, 22.49], [8.025, 5.608, 18.334], [7.755, 7.568, 24.5], [1.064, 7.569, 22.973], [8.9, 9.318, 24.075], [2.504, 7.567, 24.499], [10.148, 9.328, 22.489], [10.148, 5.828, 22.489], [4.978, 9.378, 20.32], [5.977, 0.599, 17.302], [8.699, 7.638, 19.978], [9.711, 9.234, 20.511], [2.177, 5.817, 22.686], [2.182, 8.666, 19.307], [6.314, 7.569, 22.975], [8.614, 2.4, 18.768], [6.313, 0.568, 22.974], [1.384, 7.299, 17.941], [7.427, 5.818, 22.688], [10.195, 7.574, 24.445], [3.677, 3.775, 19.98], [3.649, 2.318, 24.076], [4.899, 2.324, 22.492], [4.944, 4.073, 24.447], [4.945, 0.57, 24.447], [4.898, 5.827, 22.491], [6.137, 2.691, 18.741], [4.976, 6.619, 15.841], [2.849, 7.623, 15.41], [7.517, 10.137, 14.85], [4.73, 4.99, 12.516], [1.301, 8.044, 16.214], [0.914, 5.728, 13.702], [6.942, 9.551, 16.572], [0.382, 1.903, 16.023], [4.17, 8.954, 18.465], [1.28, 0.907, 14.085], [0.902, 0.806, 20.915], [8.594, 5.647, 15.774], [2.07, 9.819, 17.295], [3.326, 7.223, 20.207], [7.212, 7.649, 16.817], [0.063, 5.764, 19.781], [2.561, 4.256, 17.614], [6.715, 5.396, 14.233], [1.049, 3.578, 16.784], [0.204, 6.794, 15.287], [8.546, 0.004, 17.411]]}, "structure_after_r2SCAN": {"cell_angstrom": [10.5, 10.5, 30.0], "elements": "O Si O Si O O O Si Si Si Si O O O O O O O Si O O O O O O O O Si Si O O O Si Si Si Si O O O O O Si O Si Si O O Si O O O Si Si Si O O Si O O O O O O O O O O Si Si O O Si O O O Hf Hf O O O O Hf Hf O O Hf O O O Hf Hf O Hf O O O O O O Hf Hf Hf O Hf Hf O O O O O O O O O Hf Hf Hf O O O O Hf Hf O O O Hf O O Hf O Hf Hf O Hf O O O O Hf O O O O O Sr O O O Ta Ta Ta O O Sr O Sr O O O Sr O O Ta O O", "tags": "0001110010001000011100110010001011000011000011100001111111001111101111101221112211222212211111211122221112111111111222212222221111212121221222221111111111111111111111", "positions_angstrom": [[5.39, 8.342, 6.131], [2.246, 3.444, 6.214], [2.34, 6.485, 8.198], [2.181, 8.484, 11.981], [9.695, 5.217, 13.147], [5.881, 10.047, 12.629], [1.194, 2.421, 5.497], [0.856, 8.887, 6.713], [7.324, 3.965, 10.321], [4.861, 2.137, 6.829], [2.404, 6.354, 6.569], [0.125, 1.775, 7.822], [10.086, 9.653, 10.32], [1.341, 10.381, 6.275], [5.27, 7.155, 8.446], [6.27, 3.005, 6.841], [5.158, 4.375, 8.689], [3.538, 3.364, 10.639], [0.565, 0.356, 10.842], [5.969, 7.352, 12.713], [3.773, 2.955, 5.922], [7.704, 4.504, 8.725], [7.757, 1.53, 12.967], [3.572, 2.885, 13.275], [3.962, 6.274, 6.201], [1.108, 8.76, 8.31], [2.406, 7.968, 10.461], [6.443, 4.4, 7.694], [5.823, 9.786, 6.744], [7.312, 9.922, 6.155], [7.896, 0.424, 10.672], [1.628, 7.661, 5.974], [6.122, 5.702, 12.639], [4.295, 2.384, 14.676], [0.986, 2.712, 8.802], [5.941, 8.342, 9.302], [6.418, 5.698, 6.702], [5.719, 9.681, 8.373], [1.626, 10.069, 11.815], [1.198, 7.517, 12.772], [4.353, 1.982, 8.38], [0.433, 1.247, 6.318], [5.031, 0.62, 6.271], [8.786, 10.09, 6.708], [8.539, 1.597, 11.585], [5.092, 8.561, 10.616], [3.62, 8.669, 12.698], [1.553, 7.498, 9.212], [9.752, 8.802, 6.445], [9.444, 0.815, 5.856], [1.853, 4.984, 5.879], [3.434, 4.065, 12.144], [10.359, 5.348, 8.744], [5.169, 8.662, 12.215], [8.535, 3.056, 10.899], [10.123, 1.226, 11.884], [6.655, 0.547, 13.644], [2.022, 4.8, 12.331], [0.121, 3.906, 9.449], [8.699, 10.322, 8.323], [7.559, 8.409, 9.723], [7.004, 5.214, 11.313], [4.59, 3.542, 15.762], [10.023, 5.573, 7.286], [1.298, 1.526, 9.956], [2.088, 3.343, 7.813], [0.288, 6.559, 9.728], [8.529, 9.735, 9.779], [4.701, 3.079, 9.547], [6.109, 2.846, 10.343], [5.654, 1.604, 14.298], [5.295, 6.881, 6.844], [5.915, 7.374, 20.43], [7.695, 0.483, 24.237], [7.366, 9.233, 22.423], [2.422, 1.915, 19.867], [3.881, 10.477, 16.87], [0.79, 7.869, 20.532], [10.135, 0.488, 24.186], [4.838, 9.239, 22.227], [8.68, 0.415, 20.187], [4.419, 5.628, 20.21], [1.004, 3.982, 22.712], [2.444, 3.981, 24.239], [4.885, 7.487, 24.185], [8.84, 5.733, 23.812], [5.053, 9.173, 15.676], [7.694, 3.982, 24.241], [2.117, 2.232, 22.424], [9.916, 2.208, 20.113], [6.996, 7.154, 18.689], [0.192, 9.613, 15.426], [4.364, 3.525, 17.845], [8.949, 3.953, 20.416], [2.445, 0.482, 24.238], [3.132, 10.355, 20.034], [6.646, 9.174, 18.574], [1.204, 4.295, 14.914], [7.367, 2.234, 22.425], [3.589, 5.732, 23.813], [3.59, 9.231, 23.812], [6.254, 3.984, 22.714], [1.064, 3.477, 20.468], [7.456, 3.959, 19.181], [-0.086, 0.307, 17.074], [2.117, 9.233, 22.424], [3.282, 1.239, 15.258], [5.998, 0.379, 20.45], [0.824, 1.956, 18.332], [10.144, 4.564, 17.268], [0.149, 9.544, 18.653], [6.15, 4.454, 20.579], [3.52, 1.663, 18.076], [5.141, 5.551, 18.246], [7.14, 0.834, 18.79], [1.003, 0.483, 22.713], [8.84, 2.233, 23.814], [10.135, 3.988, 24.182], [10.089, 2.24, 22.228], [7.862, 5.472, 18.022], [7.695, 7.482, 24.238], [1.004, 7.483, 22.71], [8.84, 9.232, 23.813], [2.444, 7.481, 24.236], [10.088, 9.242, 22.227], [10.088, 5.742, 22.227], [4.897, 9.255, 20.068], [5.868, 0.52, 17.129], [8.656, 7.522, 19.649], [9.606, 9.131, 20.259], [2.117, 5.731, 22.424], [2.093, 8.678, 19.12], [6.254, 7.483, 22.712], [8.561, 2.29, 18.519], [6.254, 0.482, 22.712], [1.385, 7.272, 17.752], [7.367, 5.732, 22.426], [10.136, 7.488, 24.183], [3.601, 3.792, 19.776], [3.59, 2.232, 23.814], [4.839, 2.238, 22.23], [4.884, 3.987, 24.185], [4.885, 0.484, 24.184], [4.838, 5.741, 22.229], [6.068, 2.629, 18.504], [4.835, 6.525, 15.707], [2.725, 7.528, 15.184], [7.453, 10.113, 14.69], [4.615, 5.146, 12.313], [1.23, 8.028, 16.04], [0.803, 5.711, 13.614], [6.808, 9.466, 16.37], [0.178, 1.89, 15.824], [4.072, 8.912, 18.202], [1.226, 0.998, 13.95], [0.858, 0.731, 20.642], [8.488, 5.53, 15.565], [1.972, 9.809, 17.07], [3.346, 7.349, 20.088], [7.08, 7.564, 16.574], [0.026, 5.691, 19.572], [2.476, 4.201, 17.406], [6.565, 5.325, 14.112], [0.936, 3.5, 16.674], [0.074, 6.765, 15.192], [8.428, -0.087, 17.196]]}, "run_times": ["melt and quench of 2 cells with the learned potential PET-MAD, 64 runs (166 atoms): 3,141 to 6,192 s each on 4 vCPUs (AMD EPYC).", "r²SCAN relaxation, 128 runs (166 atoms): 117 to 1,399 s each on 16 vCPUs (AMD EPYC, Intel Xeon).", "HSE06 single point, 4 runs (166 atoms): 472 to 750 s each on 16 vCPUs (AMD EPYC, Intel Xeon)."]}